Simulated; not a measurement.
{"formula": "AcScGa2O6", "space_group": "R-3", "property": "spin–orbit splittings at the band edges", "method": {"name": "r²SCAN with spin–orbit coupling", "program": "dft", "known_error": "In our tests on 11 semiconductors with no atom heavier than tellurium, r²SCAN's split-off energies were typically 5% under the measured ones (in Carrier and Wei, arXiv:cond-mat/0403409), while its gaps are usually too narrow, and its spin splittings have had only one test against measurement (Sakano et al., arXiv:1205.3005)."}, "notes": ["The bands, and so the gap, were made self-consistent with spin–orbit coupling, with no atom moved.", "The crystal has an inversion, which with time reversal keeps every level twofold, so no band's spins are split.", "Coordinates of k are in the reciprocal axes of the conventional cell.", "The remaining notes are on the crystal's structure and ground state.", "The gap in r²SCAN is typically 20 to 30% too narrow, by our tests."], "values": {"r²SCAN_gap_without_the_coupling_eV": 3.86, "r²SCAN_gap_with_the_coupling_eV": 3.82, "valence_top_at": "near k = (0.06, 0.1, 0.02)", "conduction_bottom_at": "Γ", "valence_spin_splitting_meV": 0, "valence_spin_splitting_coefficient_α_eV_Å": 0, "conduction_spin_splitting_meV": 0, "conduction_spin_splitting_coefficient_α_eV_Å": 0}, "structure": {"cell": {"a": 5.229, "c": 17.776}, "sites": [["Sc", "3a", 0, 0, 0], ["Ga", "6c", 0, 0, 0.3189], ["Ac", "3b", 0, 0, 0.5], ["O", "18f", 0.0103, 0.3249, 0.3938]], "relaxed_in": "r²SCAN", "starting_structure": "a calculated one from the Alexandria database"}, "ground_state": {"method": "r²SCAN", "program": "dft", "energy_above_hull_meV_per_atom": 98, "magnetic_order": "none"}, "notes_on_the_results": {"notes": ["Without the coupling, neither edge is a threefold level that lies clear of the other bands, so no split-off energy is given."]}, "run_times": {"this_property": ["r²SCAN+SOC single point with band energies (10 atoms, 81 k-points, with a search for the band edges over many further k-points): 93 s on 16 vCPUs (Intel Xeon)."]}}